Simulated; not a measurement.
{"formula": "BaSrPd4Sn2", "space_group": "P-6m2", "property": "Mössbauer parameters", "of": {"nucleus": "119Sn"}, "method": {"name": "r²SCAN", "program": "dft", "known_error": "In our tests its isomer shifts missed 27 measured ones by 0.12 mm/s on average, and its splittings were typically a quarter off, and too large for tin(II)."}, "notes": ["The parameters are for atoms at rest. Velocities are for the γ ray of 23.87 keV. The splitting has the sign of eQVzz, for the excited level's tabulated quadrupole moment Q of −132 mb (Stone, IAEA, INDC(NDS)-0833, 2021).", "The isomer shift is against CaSnO₃ or SnO₂, from the density at the nucleus by a straight line that is fitted to the measured shifts of 27 sites. How well it ranks similar crystals hasn't been tested.", "Spin–orbit coupling is left out, which can move the gradients at and beside Sn. In our tests it moved some heavy elements' by next to nothing, and Bi's in Bi₂Se₃ by over half."], "structure": {"cell": {"a": 4.617, "c": 10.828}, "sites": [["Ba", "1a", 0, 0, 0], ["Sr", "1d", "1/3", "2/3", 0.5], ["Pd", "2g", 0, 0, 0.3031], ["Pd", "2h", "1/3", "2/3", 0.2141], ["Sn", "2i", "2/3", "1/3", 0.2592]], "relaxed_in": "r²SCAN", "starting_structure": "a calculated one from the Open Quantum Materials Database"}, "values": {"sites": {"Sn": {"isomer_shift_mm_per_s": 1.64, "quadrupole_splitting_mm_per_s": -1.31, "Vzz_1e21_V_per_m2": 15.9, "asymmetry": 0, "Vzz_axis": "along c"}}}, "ground_state": {"method": "r²SCAN", "program": "dft", "energy_above_hull_meV_per_atom": 19, "magnetic_order": "none"}, "notes_on_the_results": {"notes": ["By Löwdin's projections, Sn's valence shell holds 1.33 s and 2.93 p electrons, of which the p orbital along the axis of Vzz holds 0.94 electrons, and the two across it 1.00 each on average. These counts move charge from anions to cations, so they compare only between sites with like neighbours, and to about 0.03 electron. In our tests an imbalance of under 0.2 electron followed the gradient poorly. In a few test crystals an s electron was worth about +3.6 mm/s of shift, and a p electron −0.4."]}, "run_times": {"this_property": ["r²SCAN single point with electric field gradients (8 atoms, 2,592 k-points): 22 s on 16 vCPUs (AMD EPYC).", "r²SCAN single point with electric field gradients (8 atoms, 1,176 k-points): 32 s on 4 vCPUs (AMD EPYC).", "r²SCAN single point (8 atoms, 605 k-points): 23 s on 4 vCPUs (AMD EPYC).", "Together these used 9.5 vCPU-minutes."]}}